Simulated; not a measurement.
{"formula": "Cs2UO2(P2O7)", "space_group": "Pmmn", "property": "point defect", "of": {"defect": "C on O's site", "site": ["O", "2b", 0.25, 0.75, 0.0909]}, "method": {"name": "HSE06 supercell at one k-point, with the atoms held where r²SCAN left them after a search in PBEsol, and corrected for its size", "program": "VASP 6.6.1, with our DFT code for the band gap and the permittivities, and pydefect 0.10.1 for the correction"}, "notes": ["The remaining notes are on the crystal's structure and ground state.", "Where empty 5f levels set the gap, that in r²SCAN can be far narrower than a hybrid functional's, and we haven't tested it against measurement.", "With spin–orbit coupling a gap in r²SCAN is usually too narrow, so it needn't be nearer the real one than the gap without."], "caution": "Some of these results are doubtful; see the notes after them.", "structure": {"origin_choice": 2, "cell": {"a": 12.691, "b": 12.835, "c": 6.192}, "sites": [["Cs", "4e", 0.25, 0.0737, 0.4832], ["Cs", "4f", 0.5719, 0.25, 0.4926], ["U", "4c", 0, 0, 0], ["P", "4e", 0.25, 0.6328, 0.9938], ["P", "4f", 0.1313, 0.25, 0.9879], ["O", "2a", 0.25, 0.25, 0.0862], ["O", "2b", 0.25, 0.75, 0.0909], ["O", "4e", 0.25, 0.6331, 0.754], ["O", "4f", 0.1325, 0.25, 0.7483], ["O", "8g", 0.0453, 0.0118, 0.7274], ["O", "8g", 0.0811, 0.1535, 0.0942], ["O", "8g", 0.1515, 0.5849, 0.1004]], "relaxed_in": "r²SCAN", "starting_structure": "a calculated one from the Materials Project"}, "values": {"stable_charges": null, "transition_levels": null}, "ground_state": {"method": "r²SCAN", "program": "our DFT code", "energy_above_hull_meV_per_atom": 0, "magnetic_order": "none"}, "notes_on_the_results": {"notes": ["Charges from +2 to −2 were calculated, in a supercell of 112 atoms whose images lie 12.4 Å apart. There, at one mean-value k-point, away from Γ, VASP relaxed 19 defect structures with PBEsol, and then, with r²SCAN, the best at each charge that the defect held. A relaxation stops, often at its first step in the second functional, once it is predicted to gain under 4 meV more in the first or 8 meV in the second, and that gain is counted. One that runs out of steps may have up to 50 meV left. The size correction (after Kumagai and Oba) uses a static permittivity of 5.4 to 9.0 by axis. Of three sites it is on the one that is lowest at a charge of −2, by 0.84 and 1.96 eV in PBEsol. Its other charges were started only there, and on another site its levels may differ. Of the seven sites that O has, only three were calculated.", "VASP then ran HSE06 on five of the defect's structures and on the perfect cell, with the atoms held. Those are the states that were stable in r²SCAN or might become so, and the hybrid hasn't tested any other charge. The valence-band top is the perfect cell's highest level, moved by r²SCAN's step from its k-point to the true top, and the gap of 4.4 eV is HSE06's by our DFT code. These values leave out spin–orbit coupling, which narrows the ground state's gap by 0.21 eV.", "Its levels in HSE06 aren't settled, since not every run finished soundly.", "Counting from the valence-band top, the study from r²SCAN's energies, in the same gap, has (+2/+1) at 0.83 eV; (+1/0) at 1.95 eV; (0/−1) at 3.44 eV; (−1/−2) at 4.29 eV. Not all of that study's levels are settled.", "These further numbers aren't settled. By HSE06's own states, at +2, +1, 0 and −1, (+2/+1) lies 0.85 eV above the valence-band top, (+1/0) lies 2.09 eV above the valence-band top and (0/−1) lies 0.82 eV below the conduction-band bottom.", "The remaining notes are on the crystal's structure and ground state.", "The ground state's band edges weren't searched for again with spin–orbit coupling, so its gap with that may be too wide."], "on_the_method": {"known_error": "Only two deep acceptors' levels were checked, which were 0.06 and 0.13 eV deeper than measured."}}, "run_times": {"this_property": ["Our DFT code, r²SCAN single point (56 atoms, 12 k-points): 32 s on 4 vCPUs (AMD EPYC).", "Our DFT code, HSE06 single point with band energies (56 atoms, 6 k-points, bands at 1 k-point): 3.2 min on 32 vCPUs (AMD EPYC).", "Our DFT code, r²SCAN single point with band energies (56 atoms, 45 k-points, bands at 4 k-points): 20 s on 16 vCPUs (AMD EPYC).", "Our DFT code, r²SCAN DFPT Γ-point phonons, permittivity and Born charges with their ground state (56 atoms, 24 k-points, 96-point k-mesh for the field's response in a reduced basis): 73 min on 32 vCPUs (AMD EPYC).", "pydefect, finite-size charge corrections, 21 runs: 2 to 4 s each on 4 vCPUs (AMD EPYC), summing to 57 s.", "Its runs, timed or not, include those on the perfect crystal, and the semilocal search for the defect's structures."]}}